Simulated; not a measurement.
{"formula": "Nb2SbO7F", "space_group": "Cmmm", "property": "refractive index and optical absorption", "method": {"name": "r²SCAN by independent particles, moved to HSE06's gap, without excitons, local fields, phonons or spin–orbit coupling", "program": "dft", "known_error": "In our tests on 54 crystals with direct gaps over 1.2 eV, it missed the refractive index measured below the gap by 3% on average, while Abbe numbers were about a quarter too high, and absorption near the edge was often only half the measured."}, "notes": ["If p, d or f levels of Sb form a band edge, spin–orbit coupling mixes them, which can shrink the spread between polarisations.", "The onsets share the error of HSE06's gap. In our tests on 25 oxides of early transition metals to which it gave 2 to 4 eV, HSE06 missed the measured gap, mostly an edge of absorption, by 0.4 eV on average, and was usually too wide.", "The remaining notes are on the crystal's structure and ground state.", "The gap in r²SCAN is typically 20 to 30% too narrow, by our tests."], "values": {"refractive_index_at_long_wavelengths": 2.18, "electronic_permittivity": 4.74, "refractive_index_at_589_nm": 2.25, "refractive_index_at_589_nm_by_polarisation": {"along a": 2.15, "along b": 2.09, "along c": 2.5}, "birefringence_at_long_wavelengths": 0.346, "birefringence_at_589_nm": 0.416, "abbe_number": 20, "onset_of_direct_absorption_at_1_per_μm_eV": 3.9, "onset_above_band_gap_eV": 0.73, "onset_of_direct_absorption_at_10_per_μm_eV": 4.1, "direct_absorption_at_589_nm_per_μm": 0, "efficiency_of_an_ideal_solar_cell_0.5_μm_thick_by_direct_absorption_percent": 0.1}, "structure": {"cell": {"a": 6.45, "b": 10.726, "c": 3.817}, "sites": [["Nb", "4i", 0, 0.304, 0], ["Sb", "2a", 0, 0, 0], ["O", "2d", 0, 0, 0.5], ["O", "4j", 0, 0.3207, 0.5], ["O", "8p", 0.1871, 0.1481, 0], ["F", "2b", 0.5, 0, 0]], "relaxed_in": "r²SCAN", "starting_structure": "a calculated one, made by putting other elements into a structure from the Materials Project or the Crystallography Open Database and relaxing it with the learned potential PET-OMat"}, "ground_state": {"method": "r²SCAN", "program": "dft", "energy_above_hull_meV_per_atom": 0, "magnetic_order": "none"}, "notes_on_the_results": {"notes": ["Every transition is moved up by 0.91 eV, which makes the least direct gap 3.79 eV, as in HSE06. The band gap in HSE06 is 3.17 eV, and without phonons nothing is absorbed between the two.", "The transition across r²SCAN's least direct gap, at Γ, is allowed: its Kane energy 2|p|²/m is 1.72 eV, as a mean over polarisations (3.2 along a, 2.0 along b and 0.00 along c). That is summed over the 2 transitions within about 0.03 eV of the lowest.", "Some polarisation reaches 1 per μm at 3.82 eV, and at 4.05 eV all of them do, a spread of 0.23 eV. By axis, it is first reached at 3.82 eV along a, 3.85 eV along b and 4.05 eV along c.", "Up to 11 eV, the mean ε₂, smoothed, has peaks of 6.8 at 6.0 eV and 6.4 at 9.1 eV.", "Sunlight (AM1.5G) offers 1.1 mA/cm² above the band gap of 3.17 eV, of which a film 500 nm thick on a mirror, with no reflection at its front, absorbs 0.0 by direct transitions. With only the radiative loss of a perfect absorber with that gap, a film's efficiency would be 0.1%. With so indirect a gap a real film also absorbs with a phonon's help, as silicon does, and could be far more efficient."]}, "run_times": {"this_property": ["HSE06 single point with band energies (11 atoms, 90 k-points, bands at 7 k-points): 15 s on 16 vCPUs (AMD EPYC).", "r²SCAN single point with independent-particle optics, 2 runs (11 atoms, 120 k-points): 9 s (1 k-point for the optics, 28 empty bands) and 2.4 min (41 empty bands) on 4 vCPUs (AMD EPYC).", "Together these used 14 vCPU-minutes."]}}